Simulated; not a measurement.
{"material": "amorphous HfAl₂O₅", "defect": "P in place of O", "method": "These results are calculated by density functional theory, in the hybrid HSE06 unless a key names another functional. The film is modelled by 6 periodic cells, with no surface, which were chosen from 8 for a low energy and a wide gap. First the learned potential PET-MAD-S 1.6 quenched them from the melt at about 70 K/ps, with springs to keep hot anions from pairing. r²SCAN then aged each by keeping whichever of over 100 local disturbances lowered it, and r²SCAN+rVV10 relaxed it to zero stress. Plain r²SCAN then relaxed its atoms once more. Each site is a random O atom of a cell. The film only relaxes about the defect, and isn't melted or annealed with it, so an impurity that was there during growth may be bonded otherwise. Our plane-wave PAW DFT code relaxed each charge at fixed volume and spin, first in r²SCAN (500 eV) from distorted starts and from the neighbouring charges' structures, and then in HSE06 (450 eV) from the best of those, at the k-point (¼, ¼, ¼), with Γ too for the band edges. Spin–orbit coupling and zero-point motion are left out. Charged cells have Kumagai and Oba's correction, and vertical levels that of Gake et al., both in our own code, with the film's dielectric constants from perturbation theory in r²SCAN, at Γ in one to three of its cells.", "known_error": "In our tests, mostly on vacancies, H and main-group guests in oxides and nitrides, a site's thermodynamic level in HSE06 moved by 0.05 eV in VASP at the same structures (root mean square), by 0.2 in a cell four times as large, and by 0.2 with 60% more starts, which moved a mean of six sites by 0.1. Most hardly moved, and a few by 1 eV or more. Those starts moved HSE06's vertical levels by 0.4 eV, and formation energies in both HSE06 and r²SCAN by 0.2, apart from two sites in Si₃N₄. Where we compared them, HSE06's gaps of such cells lay from about 1.5 eV under measured ones (SiO₂ and AlN) to about 1 over (Nb₂O₅), so whether a level near an edge is in a real film's gap isn't settled.", "check_against_measurements": "In HSE06, eleven vertical levels in amorphous oxides were 0.9 eV from measured absorption, photoemission and detrapping energies (root mean square), which misses our bar of 0.6, though an absorption also has the attraction that these leave out. The error in a change was 1.2 eV, against 2.1 for predicting none. HSE06's thermodynamic levels in two silicate glasses failed against redox potentials in melts: under 80% of pairs were in order, and changes were worse than predicting none. A melt compensates each charge and these cells don't, and the errors follow the defect's charge, by about 1 eV for each unit.", "definitions": "A level is the Fermi level at which two relaxed charges are equal in energy, whatever barrier lies between them. A vertical level keeps the atoms of its first charge, and has no attraction between electron and hole. Each method's edges are its own highest filled and lowest empty levels of the same cell with nothing added. They can be tail states, and they and the film's own traps can lie on the miscoordinated atoms that a fast quench leaves. U is the level at which a charge gains an electron less that at which it loses one. It is given only at sites where every carrier is on or beside the defect, so its mean needn't be the difference of the mean levels. A carrier counts as spread if under about half of it lies in a sphere of 15 atoms' volume. So small a cell can't hold a shallow, hydrogen-like state. A state with no unpaired electron is spin-restricted. Each method has its own state of each charge, which is the lowest that it found, except that one with a spread carrier has to be 0.7 eV lower to count, and one with a carrier trapped elsewhere 0.5 eV. Charges that weren't tried can be lower, as the film itself can trap further carriers. A bond is any contact within 0.45 Å of the covalent radii's sum that no third atom bridges at over 80°. Formation energies have the Fermi level at the method's own valence edge, and exchange atoms with black P and O₂ molecules. They leave out what the glass itself gained, where undoing the defect shows a gain. An atom's spin or share is that in its Voronoi cell.", "charges_tried": ["+1", "0", "−1"], "site": "2 of 6", "place_angstrom": [7.46, 5.95, 10.43], "bonds_of_the_O_that_was_there_in_r2scan": "Al at 1.88, Al at 1.96, Al at 1.98, Al at 2.31 Å", "the_host_cells_atoms_by_number_of_bonds_in_r2scan": {"Al": {"4": 13, "5": 8, "6": 7}, "Hf": {"6": 6, "7": 7, "8": 1}, "O": {"2": 2, "3": 49, "4": 19}}, "structure_before_relaxing_made_from_the_r2scan_host": {"lattice_angstrom": [[10.732, -0.236, -0.228], [-0.23, 10.615, 0.02], [-0.227, 0.023, 10.949]], "positions_angstrom": {"Al1": [4.7, 9.43, 9.65], "Al2": [2.92, 1.14, 8.83], "Al3": [5.49, 3.4, 0.52], "Al4": [5.31, 6.59, 3.25], "Al5": [2.24, 4.52, 8.93], "Al6": [5.73, 9.26, 7.14], "Al7": [6.22, 8.2, 0.74], "Al8": [2.58, 7.55, 4.81], "Al9": [5.25, 9.54, 4.17], "Al10": [9.05, 7.23, 0.06], "Al11": [7.95, 2.32, 3.15], "Al12": [4.5, 2.11, 3.25], "Al13": [7.86, 7.38, 3.32], "Al14": [5.04, 6.18, 6.59], "Al15": [5.91, 1.43, 9.15], "Al16": [9.43, 2.27, 7.7], "Al17": [-0.6, 1.37, 5.15], "Al18": [4.65, 0.27, 1.13], "Al19": [2.67, 4.89, 3.55], "Al20": [5.08, 3.78, 8.22], "Al21": [10.55, 3.86, 3.59], "Al22": [0.62, 2.43, 10.45], "Al23": [8.09, 4.91, 1.52], "Al24": [1.06, 1.83, 2.57], "Al25": [8.66, 4.99, 9.36], "Al26": [5.43, 4.01, 4.84], "Al27": [6.66, 6.83, 8.88], "Al28": [0.74, 5.28, 6.14], "Hf29": [8.53, -0.19, 9.1], "Hf30": [0.55, 10.45, 7.16], "Hf31": [2.9, 3.01, 6.3], "Hf32": [6.69, 1.67, 5.87], "Hf33": [3.79, 6.57, 0.07], "Hf34": [2.6, 7.97, 8.03], "Hf35": [10.46, 7.96, 4.89], "Hf36": [9.47, 9.7, 1.72], "Hf37": [1.23, 9.52, 10.48], "Hf38": [2.37, 10.08, 3.18], "Hf39": [0.43, 5.35, 0.76], "Hf40": [8.85, 2.06, 0.38], "Hf41": [9.8, 7.6, 8.19], "Hf42": [8.47, 5.2, 6.17], "O43": [7.37, 1.32, 10.04], "O44": [5.61, 3.12, 9.79], "O45": [8.56, 1.0, 2.12], "O46": [9.34, 3.96, -0.15], "O47": [6.26, 10.12, 8.63], "O48": [1.96, 6.53, 0.77], "O49": [9.52, 6.05, 1.44], "O50": [4.96, 7.33, 1.59], "O51": [9.13, 8.64, 3.42], "O52": [10.24, 9.81, 8.72], "O53": [1.07, 6.51, 4.94], "O54": [5.51, 7.72, 10.0], "O55": [2.69, 1.59, 3.19], "O56": [4.2, 3.96, 3.42], "O57": [10.38, 6.22, 6.79], "O58": [1.9, 4.11, 4.96], "O59": [4.45, 4.78, 0.48], "O60": [4.18, 9.16, 7.9], "O61": [0.35, -0.11, 5.1], "O62": [10.02, 4.21, 5.24], "O63": [8.95, 3.92, 7.9], "O64": [4.89, 0.15, 2.99], "O65": [1.16, 4.1, 10.24], "O66": [5.64, 5.45, 8.22], "O67": [8.44, 1.53, 4.71], "O68": [5.61, 9.82, 0.44], "O69": [3.46, 6.46, 3.61], "O70": [-0.24, 8.7, 0.62], "O71": [7.01, 5.95, 2.56], "O72": [1.09, 4.65, 2.64], "O73": [3.33, 3.12, 8.55], "O74": [2.4, 1.25, 7.08], "O75": [1.44, 8.68, 6.45], "O76": [8.18, 8.29, 9.41], "O77": [8.15, 6.2, 7.97], "O78": [7.16, 3.35, 1.19], "O79": [6.3, 2.51, 3.73], "O80": [7.91, 8.2, 1.21], "O81": [7.03, 3.76, 5.82], "O82": [9.57, 8.8, 6.56], "O83": [0.73, 0.12, 2.37], "O84": [0.29, 2.5, 1.15], "O85": [4.73, 2.02, 1.36], "O86": [9.45, 0.06, -0.01], "O87": [5.92, 10.25, 5.67], "O88": [3.42, 6.95, 6.39], "O89": [2.99, 6.09, 9.05], "O90": [5.65, 2.14, 7.56], "O91": [9.93, 6.18, 9.88], "O92": [-0.16, 1.77, 6.82], "O93": [1.49, 4.33, 7.38], "O94": [4.53, 2.18, 5.2], "O95": [6.24, 8.18, 3.67], "O96": [9.89, 1.83, 9.33], "O97": [4.4, 0.63, 9.7], "O98": [8.98, 3.76, 2.75], "O99": [2.82, 10.04, 1.22], "O100": [1.99, 10.06, 8.61], "O101": [8.11, 1.12, 7.39], "O102": [6.15, 7.59, 7.14], "O103": [1.76, 1.18, 10.21], "O104": [3.13, 8.56, 10.18], "O105": [1.31, 8.53, 3.74], "O106": [0.9, 7.92, 9.18], "O107": [0.13, 2.37, 3.92], "O108": [3.63, 9.02, 4.52], "O109": [5.69, 5.81, 4.9], "O110": [8.69, 6.62, 4.74], "O111": [4.43, 4.34, 6.48], "P112": [7.46, 5.95, 10.43]}}, "gap_in_hse06_ev": 5.89, "gap_in_r2scan_ev": 4.81, "levels": [{"charges": "+1/0", "above_valence_edge_in_hse06_ev": 3.52, "below_conduction_edge_in_hse06_ev": 2.36, "above_valence_edge_in_r2scan_ev": 2.51}, {"charges": "0/−1", "above_valence_edge_in_hse06_ev": 3.03, "below_conduction_edge_in_hse06_ev": 2.86, "above_valence_edge_in_r2scan_ev": 2.28}, {"charges": "+1/−1", "above_valence_edge_in_hse06_ev": 3.27, "below_conduction_edge_in_hse06_ev": 2.61, "above_valence_edge_in_r2scan_ev": 2.4}], "vertical_levels": [{"from_charge": "0", "to_charge": "+1", "above_valence_edge_in_hse06_ev": 1.32, "below_conduction_edge_in_hse06_ev": 4.56}, {"from_charge": "0", "to_charge": "−1", "above_valence_edge_in_hse06_ev": 4.29, "below_conduction_edge_in_hse06_ev": 1.6}, {"from_charge": "−1", "to_charge": "0", "above_valence_edge_in_hse06_ev": 1.83, "below_conduction_edge_in_hse06_ev": 4.06}], "u_by_charge_in_hse06_ev": {"0": -0.5}, "states_in_hse06": [{"charge": "+1", "unpaired_electrons": 0, "carriers": "on or beside the defect", "lowest_of_the_charges_tried_at_fermi_levels": "below 3.27 eV", "formation_energy_in_r2scan_ev": 4.49, "correction_included_in_hse06_ev": 0.25, "bonds_of_the_added_P": "O at 1.75, Al at 2.36, Al at 2.43, Al at 2.56, Al at 2.62 Å", "new_bonds_between_anions": ["O59–P112 at 1.75 Å"], "other_minima": [{"uncorrected_energy_over_this_in_hse06_ev": 0.33, "unpaired_electrons": 0}, {"uncorrected_energy_over_this_in_hse06_ev": 0.95, "unpaired_electrons": 2}], "unpaired_electrons_tried_in_either_method": [0, 2], "starts": {"HSE06": 3, "r²SCAN": 16}, "largest_force_ev_per_angstrom": 0.046, "relaxed_positions_of_atoms_that_moved_over_0.15_angstrom": {"Al3": [5.78, 3.29, 0.49], "Al7": [6.38, 8.08, 0.59], "Al10": [9.4, 7.26, 0.47], "Al13": [7.77, 7.42, 3.71], "Al21": [10.66, 3.86, 3.74], "Al23": [8.15, 4.94, 1.87], "Al27": [6.62, 6.98, 8.67], "Hf39": [0.47, 5.07, 0.82], "O45": [8.72, 1.01, 2.17], "O46": [9.48, 3.87, -0.24], "O48": [2.17, 6.11, 0.76], "O49": [9.7, 5.93, 1.61], "O54": [5.43, 7.78, 9.86], "O57": [10.43, 6.15, 6.98], "O59": [5.44, 5.06, 0.22], "O70": [-0.06, 8.73, 0.79], "O71": [7.09, 6.01, 2.86], "O76": [7.99, 8.35, 9.14], "O78": [7.35, 3.14, 1.36], "O80": [8.07, 8.31, 1.07], "O91": [9.65, 6.24, 10.05], "O98": [9.04, 3.79, 2.95], "O110": [8.7, 6.7, 5.0], "P112": [6.82, 5.66, 10.86]}}, {"charge": "0", "unpaired_electrons": 1, "carriers": "on or beside the defect", "formation_energy_in_r2scan_ev": 7.0, "bonds_of_the_added_P": "Al at 2.33, Al at 2.35, Al at 2.44, Al at 2.58 Å", "atoms_with_most_spin": [{"atom": "P112", "spin": 0.62}], "unpaired_electrons_tried_in_either_method": [1], "starts": {"HSE06": 1, "r²SCAN": 15}, "largest_force_ev_per_angstrom": 0.038, "relaxed_positions_of_atoms_that_moved_over_0.15_angstrom": {"Al7": [6.29, 8.13, 0.61], "Al10": [9.14, 7.29, 0.19], "Al13": [7.81, 7.43, 3.54], "Al23": [8.07, 4.9, 1.82], "Al27": [6.65, 6.97, 8.69], "O46": [9.5, 3.86, -0.28], "O54": [5.47, 7.79, 9.87], "O71": [7.04, 5.98, 2.8], "O78": [7.26, 3.18, 1.37], "O91": [9.79, 6.2, 9.93], "P112": [7.0, 5.65, 10.7]}}, {"charge": "−1", "unpaired_electrons": 0, "lowest_of_the_charges_tried_at_fermi_levels": "above 3.27 eV", "formation_energy_in_r2scan_ev": 9.28, "correction_included_in_hse06_ev": 0.02, "bonds_of_the_added_P": "Al at 2.32, Al at 2.33, Al at 2.41, Al at 2.50, Al at 2.64 Å", "unpaired_electrons_tried_in_either_method": [0], "starts": {"HSE06": 1, "r²SCAN": 9}, "largest_force_ev_per_angstrom": 0.037, "relaxed_positions_of_atoms_that_moved_over_0.15_angstrom": {"Al7": [6.31, 8.06, 0.56], "Al10": [9.1, 7.19, 0.26], "Al13": [7.83, 7.42, 3.53], "Al23": [8.13, 4.92, 1.77], "Al27": [6.61, 6.94, 8.71], "O46": [9.51, 3.87, -0.21], "O49": [9.65, 6.0, 1.57], "O54": [5.42, 7.82, 9.82], "O59": [4.27, 4.66, 0.56], "O71": [7.07, 5.97, 2.8], "O76": [8.05, 8.34, 9.26], "O78": [7.26, 3.18, 1.37], "O110": [8.7, 6.68, 4.88], "P112": [6.93, 5.7, 10.75]}}]}